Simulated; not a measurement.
{"formula": "Ca5Ga5Sn", "space_group": "P-6m2", "property": "optical response and colour of a metal", "method": {"name": "r²SCAN", "program": "dft", "known_error": "In our tests on 21 metals, its reflectance near 633 nm missed the measured one by 4 percentage points in the median, but by 19 to 28 in copper, TiN and AuAl₂, and in an earlier test by 38 in VN."}, "notes": ["The spectrum is that of independent particles, without local fields or spin–orbit coupling. The free electrons' damping isn't calculated, but taken as 0.1 eV. The transitions between bands are smeared by 0.1 eV, and their lifetimes, which would smooth peaks and dips, are left out.", "A reflectance is a flat surface's at normal incidence, and the colour is that of its mirror reflection in daylight. They and ε are means over polarisations. The film is free-standing and has that mean ε, and the sunlight is AM1.5G. The sphere is far smaller than the wavelength, and a value for a range is a mean over photon energy. The dip is the lowest clear local minimum from 390 to 750 nm, and its place is only rough.", "The lowest plasmon is taken as the first energy at which ε₁ rises through zero with an ε₂ under 2, or under 5 if that zero is sharp. The strongest peak of energy loss can lie far higher. Over 8 eV ε₁ often grazes zero, so the plasmon can be many eV wide, and another zero could have counted. Its energy hasn't been tested against measurement."], "values": {"unscreened_plasma_energy_of_free_electrons_eV": 2.65, "least_unscreened_plasma_energy_over_polarisations_eV": 2.41, "polarisation_of_plasmon_and_onset": "across c", "lowest_plasmon_eV": 12.5, "interband_onset_eV": null, "reflectance_percent": {"450 nm": 60, "550 nm": 55, "633 nm": 58, "650 nm": 58}, "permittivity_at_633_nm": {"ε1": -1.6, "ε2": 24}, "dip_in_reflectance": {"wavelength_nm": 570, "reflectance_percent": 54}, "interband_ε2": {"0.5 eV": 21, "0.75 eV": 31, "1 eV": 23, "1.25 eV": 33, "1.5 eV": 32, "2 eV": 23, "3 eV": 12, "5 eV": 6.4}, "plasmonic_quality_−ε1/ε2_at_633_nm": 0.06, "colour_CIELAB": {"L*": 79, "a*": 2, "b*": -3, "C*": 3}, "sunlight_absorbed_by_an_opaque_piece_percent": 43, "daylight_through_a_10_nm_film_percent": 21, "width_of_hyperbolic_range_eV": 0.0, "absorption_of_a_small_sphere_in_water_um2_per_um3": {"400 to 700 nm": 15, "700 to 1350 nm": 4.0}, "mean_interband_ε2_from_800_to_2500_nm": 29}, "structure": {"cell": {"a": 5.503, "c": 10.09}, "sites": [["Ca", "1a", 0, 0, 0], ["Ca", "2h", "1/3", "2/3", 0.329], ["Ca", "2i", "2/3", "1/3", 0.1947], ["Ga", "2g", 0, 0, 0.2973], ["Ga", "3k", 0.8262, 0.1738, 0.5], ["Sn", "1c", "1/3", "2/3", 0]], "relaxed_in": "r²SCAN", "starting_structure": "a calculated one from the Alexandria database"}, "ground_state": {"method": "r²SCAN", "program": "dft", "energy_above_hull_meV_per_atom": 56, "magnetic_order": "none"}, "notes_on_the_results": {"notes": ["The free electrons' plasma energy is 2.65 eV (2.8 across c and 2.4 along c). The plasmon is given for light polarised across c, where the crystal conducts best. That polarisation's ε₁ first rises through zero at 0.49 eV, but with an ε₂ of 32 that is too damped to count as a plasmon. The lowest zero that is sharp, or has little loss, is the plasmon at 12.50 eV.", "Up to 8 eV, the mean ε₂ of the transitions between bands has local peaks of 32 at 0.7 eV and 33 at 1.3 eV. For light polarised across c, the ε₂ of the transitions between bands is already over 1 at 0.3 eV, the lowest energy that is looked at, so no onset is given. A clear window, in which it stays under 1 just above the plasmon, is looked for only where the plasmon lies under 5 eV.", "At 633 nm, depending on the polarisation, it reflects 57% across c and 60% along c, a contrast of 3 points.", "The absorption of a small sphere of it in water has no strong, clear peak between 0.5 and 5 eV, but rises to 85 μm² per μm³ by 5 eV. The sphere's plasmon needs ε₁ near −3.5 and a small ε₂.", "From 2.11 eV to 2.36 eV, ε₁ is negative for one polarisation and positive for another, and that is the widest of several such stretches. But to count as hyperbolic it has to be larger in size than ε₂ in both, and no such range is 0.05 eV wide. Within that stretch it comes nearest at 2.24 eV, where ε is 1.5 + 20i across c and −4.2 + 21i along c."]}, "run_times": {"this_property": ["r²SCAN single point with independent-particle optics (11 atoms, 320 k-points, 164 bands, k·p interpolation between the k-points): 98 s on 4 vCPUs (AMD EPYC)."]}}